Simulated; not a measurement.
{"formula": "CsSbBr4", "space_group": "P2_1/c", "property": "Mössbauer parameters", "of": {"nucleus": "121Sb"}, "method": {"name": "r²SCAN+rVV10", "program": "dft", "known_error": "In our tests its isomer shifts missed 16 measured ones by 0.5 mm/s on average, and its quadrupole couplings missed 83 measured ones of various elements, three of them Sb's, by 10% in the median."}, "notes": ["The parameters are for atoms at rest. Velocities are for the γ ray of 37.13 keV. The coupling is eQVzz, for the ground level's tabulated quadrupole moment Q of −543 mb (Stone, IAEA, INDC(NDS)-0833, 2021).", "The isomer shift is against InSb, from the density at the nucleus by a straight line that is fitted to the measured shifts of 16 sites. In our tests that line put InSb itself at +0.47 mm/s, and not at zero. How well it ranks similar crystals hasn't been tested.", "Spin–orbit coupling is left out, which can move the gradients at and beside Sb. In our tests it moved some heavy elements' by next to nothing, and Bi's in Bi₂Se₃ by over half.", "The remaining notes are on the crystal's structure and ground state.", "The gap of a halide in r²SCAN+rVV10 is typically 25 to 35% too narrow, by our tests."], "caution": "The crystal's structure or ground state is in some doubt; see the notes after the results.", "values": {"sites": {"Sb": {"isomer_shift_mm_per_s": -7.32, "quadrupole_coupling_mm_per_s": 4.48, "Vzz_1e21_V_per_m2": -10.2, "asymmetry": 0.62, "Vzz_axis": "at 52° to its shortest bond (to Br)"}}}, "structure": {"cell": {"a": 10.716, "b": 7.68, "c": 12.016, "beta": 115.02}, "sites": [["Cs", "4e", 0.2214, 0.2122, 0.0519], ["Sb", "4e", 0.2217, 0.7679, 0.8], ["Br", "4e", 0.0462, 0.0458, 0.2402], ["Br", "4e", 0.156, 0.7015, 0.0666], ["Br", "4e", 0.3628, 0.0621, 0.8464], ["Br", "4e", 0.4302, 0.5681, 0.8333]], "relaxed_in": "r²SCAN+rVV10", "starting_structure": "a calculated one from the Alexandria database"}, "ground_state": {"method": "r²SCAN+rVV10", "program": "dft", "energy_above_hull_meV_per_atom": 36, "magnetic_order": "none"}, "notes_on_the_results": {"notes": ["By Löwdin's projections, Sb's valence shell holds 1.90 s and 2.19 p electrons, of which the p orbital along the axis of Vzz holds 0.80 electrons, and the two across it 0.70 each on average. These counts move charge from anions to cations, so they compare only between sites with like neighbours, and to about 0.03 electron. In our tests an imbalance of under 0.2 electron followed the gradient poorly. In a few test crystals an s electron was worth about −19 mm/s of shift, and a p electron +1.", "The remaining notes are on the crystal's structure and ground state.", "The crystal's relaxation moved far from the starting structure."]}, "run_times": {"this_property": ["r²SCAN+rVV10 single point with electric field gradients (24 atoms, 48 k-points): 30 s on 16 vCPUs (Intel Xeon).", "r²SCAN+rVV10 single point (24 atoms, 48 k-points): 65 s on 16 vCPUs (Intel Xeon).", "Together these used 25 vCPU-minutes."]}}